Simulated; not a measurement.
{"material": "amorphous In₀.₇B₀.₃O₁.₀₉N₀.₂₇ on 4H-SiC", "family": "amorphous insulators on GaN and silicon carbide", "design": {"channel": "4H-SiC", "host": "In", "guest": "B", "share": 0.3, "nitrogen": 0.2}, "what": "one cell of amorphous In₀.₇B₀.₃O₁.₀₉N₀.₂₇", "formula": "In37B16N15O57", "method": "Quenched from the melt with the learned potential PET-MAD, which also gave the vibrations, and relaxed with its cell in r²SCAN (our DFT code). The gap with vibrations is from one snapshot, so its difference from the gap at rest is noisy. A gap is at Γ. It passes over one filled level for every 20 anions, and up to as many empty ones that are spread over fewer than ten atoms. The optical permittivity is from r²SCAN in VASP.", "check_against_measurements": {"summary": "Barriers for holes were compared with 18 photoemission values from three groups, mostly of simple oxides on GaN. A change of insulator within one group's values was 0.63 eV off, against 1.03 eV for predicting no change, but among the metal oxides alone it was hardly better than predicting no change. Barriers for electrons failed the same check (1.6 eV off, no better than no change), and oxynitrides, the interface's own dipole and the other properties are unchecked.", "properties": {"barrier for holes": {"bar": "missed, with an error in a change of 0.63 eV, where 0.5 was allowed and predicting no change gives 1.03", "least_change_taken_as_resolved": "0.65 eV"}}, "failed": {"barrier for electrons": "an error in a change of 1.63 eV, against a bar of 0.50 and 1.60 for predicting no change"}}, "caveats": ["By our own rule, a cell is partly crystallised if its cations' strongest Bragg peak is over half a perfect crystal's. Glassy ones have 0.15 to 0.4 of it, and some lie between.", "The hybrid's gaps of these glasses can miss those of real films by about 2 eV either way. Silica's is 9.9 eV against a measured 8.9 (Afanas'ev and Stesmans, 2000), and MgO's barriers on GaN are 2.3 eV for holes and 0.1 for electrons, against a measured 1.2 and 2.8 (Supardan and colleagues, 2019)."], "caution": "Some of these results are doubtful; see the notes after them.", "quench_ps": 14.1, "partly_crystallised": false, "density_g_cm3": 5.574, "optical_permittivity_zz": 4.105, "gap_ev": {"r2scan": 1.387, "hse06": 2.252, "dielectric_dependent_pbe0": 2.922, "dielectric_dependent_pbe0_with_vibrations": 2.919}, "cations": {"B": {"anions_around": 3.062, "median_bond_angstrom": 1.4}, "In": {"anions_around": 5.189, "median_bond_angstrom": 2.167}}, "largest_force_left_ev_angstrom": 0.046, "structure_from_learned_potential": {"lattice_angstrom": [[11.821, 0.0, 0.0], [0.0, 11.821, 0.0], [0.0, 0.0, 11.821]], "sites_fractional": [["O", 0.1752, 0.4951, 0.896], ["O", 0.2738, 0.8337, 0.8094], ["O", 0.12, 0.6555, 0.2731], ["O", 0.7482, 0.98, 0.4363], ["In", 0.6193, 0.352, 0.8299], ["In", 0.2355, 0.1875, 0.6539], ["B", 0.8739, 0.2271, 0.5562], ["In", 0.1072, 0.3927, 0.7725], ["O", 0.6441, 0.3918, 0.3954], ["O", 0.8851, 0.8366, 0.439], ["In", 0.699, 0.6477, 0.944], ["In", 0.787, 0.1252, 0.998], ["In", 0.2768, 0.6292, 0.1592], ["O", 0.6953, 0.9422, 0.775], ["O", 0.1666, 0.057, 0.7729], ["O", 0.3818, 0.0848, 0.6686], ["O", 0.7593, 0.5352, 0.6435], ["B", 0.0783, 0.6198, 0.6035], ["In", 0.2019, 0.5544, 0.4153], ["B", 0.6169, 0.0691, 0.1527], ["O", 0.1735, 0.2291, 0.0956], ["In", 0.8333, 0.6855, 0.5292], ["In", 0.1068, 0.8375, 0.2569], ["B", 0.3646, 0.7687, 0.7732], ["N", 0.7003, 0.9967, 0.0943], ["B", 0.4763, 0.6987, 0.069], ["In", 0.8535, 0.4291, 0.0025], ["In", 0.1222, 0.8998, 0.7088], ["N", 0.0443, 0.8176, 0.8514], ["O", 0.0432, 0.5882, 0.4984], ["O", 0.8864, 0.7239, 0.687], ["N", 0.681, 0.46, 0.9584], ["O", 0.6128, 0.2778, 0.6705], ["In", 0.0588, 0.9411, 0.9849], ["O", 0.9348, 0.3935, 0.8446], ["In", 0.6059, 0.8324, 0.6692], ["O", 0.732, 0.8281, 0.304], ["O", 0.3938, 0.7663, 0.1254], ["B", 0.2456, 0.1865, 0.1706], ["In", 0.614, 0.9032, 0.9503], ["O", 0.461, 0.0011, 0.9696], ["N", 0.3025, 0.3475, 0.7537], ["O", 0.1326, 0.7278, 0.6113], ["In", 0.3972, 0.7563, 0.3422], ["In", 0.4718, 0.1815, 0.0006], ["In", 0.3129, 0.0084, 0.8629], ["In", 0.2517, 0.0076, 0.4176], ["O", 0.5201, 0.8211, 0.4684], ["In", 0.8071, 0.859, 0.1302], ["O", 0.2314, 0.8876, 0.5629], ["O", 0.451, 0.5847, 0.09], ["O", 0.6746, 0.4677, 0.2146], ["O", 0.9787, 0.2516, 0.2495], ["O", 0.655, 0.6679, 0.7664], ["O", 0.4678, 0.3519, 0.2111], ["O", 0.1673, 0.6474, 0.0165], ["N", 0.2861, 0.8861, 0.285], ["In", 0.9662, 0.001, 0.4909], ["In", 0.0931, 0.241, 0.4039], ["O", 0.3316, 0.1886, 0.883], ["In", 0.3899, 0.4958, 0.7001], ["B", 0.3605, 0.2975, 0.8503], ["In", 0.9796, 0.1248, 0.7656], ["O", 0.2772, 0.7102, 0.4741], ["O", 0.3334, 0.6546, 0.7607], ["O", 0.2268, 0.4703, 0.0917], ["O", 0.964, 0.9674, 0.6617], ["B", 0.7059, 0.3896, 0.2952], ["O", 0.9362, 0.1739, 0.4726], ["O", 0.7913, 0.3128, 0.2847], ["O", 0.6136, 0.1777, 0.1063], ["N", 0.989, 0.8381, 0.1214], ["N", 0.5318, 0.0391, 0.2361], ["O", 0.854, 0.338, 0.5474], ["In", 0.4357, 0.1943, 0.3044], ["O", 0.2338, 0.185, 0.2892], ["N", 0.4578, 0.3455, 0.9149], ["O", 0.2294, 0.9667, 0.0186], ["In", 0.3684, 0.9541, 0.1356], ["B", 0.5757, 0.7147, 0.467], ["O", 0.8285, 0.589, 0.3832], ["O", 0.8516, 0.2649, 0.0941], ["B", 0.6509, 0.6023, 0.6671], ["O", 0.0685, 0.2496, 0.6888], ["O", 0.3258, 0.4821, 0.5293], ["N", 0.9209, 0.0409, 0.9086], ["O", 0.6691, 0.1791, 0.8742], ["In", 0.9715, 0.6671, 0.0621], ["In", 0.4883, 0.4746, 0.3391], ["B", 0.7875, 0.8814, 0.3912], ["O", 0.1447, 0.1052, 0.5166], ["In", 0.6904, 0.3904, 0.564], ["B", 0.4496, 0.064, 0.578], ["B", 0.3241, 0.3689, 0.4913], ["B", 0.2182, 0.7759, 0.5442], ["O", 0.462, 0.8231, 0.7591], ["O", 0.8779, 0.6055, 0.9245], ["N", 0.6478, 0.6945, 0.5624], ["In", 0.0907, 0.3648, 0.1554], ["B", 0.873, 0.274, 0.2102], ["O", 0.7782, 0.8194, 0.947], ["N", 0.5655, 0.7431, 0.009], ["In", 0.9731, 0.5386, 0.3061], ["N", 0.5503, 0.6476, 0.3668], ["N", 0.0719, 0.5587, 0.7059], ["O", 0.7924, 0.6787, 0.128], ["In", 0.5374, 0.4308, 0.0683], ["O", 0.5628, 0.5117, 0.6585], ["B", 0.188, 0.5293, 0.0009], ["In", 0.702, 0.6437, 0.269], ["O", 0.1066, 0.4177, 0.3379], ["O", 0.2303, 0.3072, 0.511], ["In", 0.1519, 0.6746, 0.8275], ["In", 0.8966, 0.5532, 0.7585], ["O", 0.3409, 0.5741, 0.3091], ["O", 0.0728, 0.9703, 0.3593], ["In", 0.8723, 0.8645, 0.8042], ["In", 0.6746, 0.1122, 0.7083], ["In", 0.5736, 0.9838, 0.4007], ["O", 0.8352, 0.1591, 0.6465], ["N", 0.4215, 0.0734, 0.4579], ["O", 0.3515, 0.1438, 0.1378], ["O", 0.4156, 0.335, 0.4301], ["O", 0.5617, 0.0211, 0.5996], ["N", 0.9686, 0.4942, 0.1295]]}, "structure_after_r2scan": {"lattice_angstrom": [[11.651, -0.058, 0.031], [-0.058, 11.837, 0.106], [0.031, 0.106, 11.975]], "sites_fractional": [["O", 0.1295, 0.4038, 0.9501], ["O", 0.2877, 0.8382, 0.8196], ["O", 0.1153, 0.6525, 0.265], ["O", 0.7591, 0.9804, 0.4217], ["In", 0.62, 0.3508, 0.833], ["In", 0.2386, 0.1917, 0.6553], ["B", 0.8715, 0.2287, 0.5494], ["In", 0.1072, 0.3953, 0.7787], ["O", 0.6403, 0.3892, 0.3941], ["O", 0.8896, 0.8331, 0.4398], ["In", 0.6912, 0.649, 0.9384], ["In", 0.7857, 0.1256, 0.9933], ["In", 0.271, 0.6122, 0.1568], ["O", 0.699, 0.9477, 0.7673], ["O", 0.1729, 0.0601, 0.7716], ["O", 0.3966, 0.1113, 0.6553], ["O", 0.7671, 0.5392, 0.6357], ["B", 0.0901, 0.6269, 0.6282], ["In", 0.1922, 0.5638, 0.4223], ["B", 0.6152, 0.0667, 0.1458], ["O", 0.1454, 0.1838, 0.1063], ["In", 0.8538, 0.6775, 0.5252], ["In", 0.106, 0.8369, 0.2562], ["B", 0.3813, 0.7781, 0.78], ["N", 0.6959, 0.9946, 0.0853], ["B", 0.4698, 0.6975, 0.0687], ["In", 0.8504, 0.4322, 0.9927], ["In", 0.1272, 0.9056, 0.7079], ["N", 0.0512, 0.8261, 0.8549], ["O", 0.0427, 0.5993, 0.5286], ["O", 0.8942, 0.7284, 0.6848], ["N", 0.6767, 0.4621, 0.957], ["O", 0.6119, 0.2866, 0.6741], ["In", 0.0535, 0.9455, 0.9888], ["O", 0.9162, 0.396, 0.8319], ["In", 0.6188, 0.8323, 0.6639], ["O", 0.7402, 0.8234, 0.3001], ["O", 0.3847, 0.7611, 0.1254], ["B", 0.2327, 0.1736, 0.1778], ["In", 0.6065, 0.9035, 0.9378], ["O", 0.458, 0.0058, 0.9722], ["N", 0.3023, 0.3629, 0.7625], ["O", 0.1526, 0.7309, 0.6306], ["In", 0.3971, 0.7548, 0.3376], ["In", 0.4644, 0.1843, 0.0063], ["In", 0.3047, 0.0127, 0.8781], ["In", 0.2506, 0.0082, 0.4173], ["O", 0.5234, 0.8236, 0.4606], ["In", 0.7991, 0.857, 0.1235], ["O", 0.242, 0.8925, 0.5667], ["O", 0.4517, 0.5825, 0.0964], ["O", 0.6771, 0.4671, 0.215], ["O", 0.9675, 0.28, 0.2579], ["O", 0.6592, 0.6668, 0.758], ["O", 0.469, 0.3535, 0.2156], ["O", 0.2007, 0.5966, 0.9875], ["N", 0.2853, 0.8873, 0.2872], ["In", 0.9624, 0.0014, 0.4898], ["In", 0.0957, 0.2492, 0.4123], ["O", 0.3246, 0.1943, 0.8848], ["In", 0.394, 0.5051, 0.6975], ["B", 0.3579, 0.3049, 0.8552], ["In", 0.977, 0.1272, 0.7613], ["O", 0.2739, 0.7171, 0.4726], ["O", 0.3528, 0.6649, 0.7638], ["O", 0.2251, 0.446, 0.1132], ["O", 0.9657, 0.9701, 0.6616], ["B", 0.6965, 0.3821, 0.2925], ["O", 0.9366, 0.1743, 0.47], ["O", 0.7658, 0.2922, 0.2715], ["O", 0.6142, 0.1769, 0.1006], ["N", 0.9858, 0.8344, 0.121], ["N", 0.5307, 0.036, 0.2302], ["O", 0.8494, 0.338, 0.5328], ["In", 0.4308, 0.1993, 0.3047], ["O", 0.2279, 0.1892, 0.2936], ["N", 0.4572, 0.3461, 0.9212], ["O", 0.2263, 0.9606, 0.0282], ["In", 0.3715, 0.9517, 0.1405], ["B", 0.5812, 0.7192, 0.462], ["O", 0.8407, 0.5851, 0.3779], ["O", 0.8617, 0.2619, 0.0911], ["B", 0.6574, 0.6063, 0.6565], ["O", 0.0712, 0.2545, 0.692], ["O", 0.3243, 0.4902, 0.5325], ["N", 0.9209, 0.0435, 0.9061], ["O", 0.6701, 0.1793, 0.8696], ["In", 0.9606, 0.6641, 0.0675], ["In", 0.4838, 0.479, 0.3413], ["B", 0.795, 0.8774, 0.3854], ["O", 0.1467, 0.106, 0.5192], ["In", 0.6885, 0.3963, 0.5616], ["B", 0.4571, 0.0809, 0.5645], ["B", 0.3221, 0.3775, 0.4967], ["B", 0.2276, 0.7807, 0.5512], ["O", 0.4787, 0.8386, 0.7646], ["O", 0.8757, 0.6104, 0.9237], ["N", 0.6585, 0.7015, 0.5547], ["In", 0.0706, 0.3356, 0.1182], ["B", 0.8627, 0.2752, 0.2081], ["O", 0.7728, 0.8202, 0.9403], ["N", 0.5543, 0.7433, 0.9998], ["In", 0.9706, 0.5106, 0.2929], ["N", 0.5524, 0.6488, 0.3668], ["N", 0.087, 0.5672, 0.7325], ["O", 0.7816, 0.6776, 0.1226], ["In", 0.5383, 0.4307, 0.0713], ["O", 0.5655, 0.5195, 0.643], ["B", 0.1883, 0.4807, 0.0094], ["In", 0.7074, 0.6392, 0.2727], ["O", 0.1025, 0.4237, 0.365], ["O", 0.2292, 0.3134, 0.5217], ["In", 0.1667, 0.6899, 0.8408], ["In", 0.8976, 0.5622, 0.7602], ["O", 0.3351, 0.578, 0.3126], ["O", 0.0724, 0.9665, 0.3615], ["In", 0.8758, 0.865, 0.8026], ["In", 0.6702, 0.1184, 0.7046], ["In", 0.5785, 0.9873, 0.3947], ["O", 0.8348, 0.1632, 0.6426], ["N", 0.4241, 0.0787, 0.4468], ["O", 0.3441, 0.1456, 0.1435], ["O", 0.4105, 0.3423, 0.4323], ["O", 0.5706, 0.0368, 0.5823], ["N", 0.9671, 0.4892, 0.1195]]}, "notes_on_the_results": {"known_limit": "Against 12 measured cases on GaN and SiC, ten of this method's conduction edges were within about 0.8 eV, as often high as low. MgO's was about 3 eV too low, and that of an oxide of Al and Ti 1.5 eV too high. So a change in the barrier for electrons between insulators was no better than predicting none. "}, "run_times": ["r²SCAN and HSE06 on the channel's crystal in our DFT code (8 atoms): 8 s on 16 vCPUs (Intel Xeon).", "melt, quench and vibrations of the glass with PET-MAD, 6 runs (125 atoms): 2,377 to 2,648 s each on 4 vCPUs (AMD EPYC).", "r²SCAN relaxation of the glass in our DFT code, 6 runs (125 atoms): 367 to 990 s each on 16 vCPUs (AMD EPYC, Intel Xeon).", "levels of the glass in our DFT code, once with HSE06 and twice with dielectric-dependent PBE0, 5 runs (125 atoms): 336 to 1,055 s each on 16 vCPUs (AMD EPYC, Intel Xeon).", "melt and quench of the insulator on the channel with PET-MAD, 10 runs (297 atoms): 1,058 to 1,711 s each on 16 vCPUs (AMD EPYC, Intel Xeon).", "r²SCAN relaxation of the stack in our DFT code, 10 runs (393 atoms): 274 to 633 s each on 16 vCPUs (AMD EPYC, Intel Xeon)."]}